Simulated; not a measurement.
{"formula": "Sc5Mg4Al", "space_group": "P4/mmm", "property": "optical response and colour of a metal", "method": {"name": "r²SCAN", "program": "dft", "known_error": "In our tests on 21 metals, its reflectance near 633 nm missed the measured one by 4 percentage points in the median, but by 19 to 28 in copper, TiN and AuAl₂, and in an earlier test by 38 in VN."}, "notes": ["The spectrum is that of independent particles, without local fields or spin–orbit coupling. The free electrons' damping isn't calculated, but taken as 0.1 eV. The transitions between bands are smeared by 0.1 eV, and their lifetimes, which would smooth peaks and dips, are left out.", "A reflectance is a flat surface's at normal incidence, and the colour is that of its mirror reflection in daylight. They and ε are means over polarisations. The film is free-standing and has that mean ε, and the sunlight is AM1.5G. The sphere is far smaller than the wavelength, and a value for a range is a mean over photon energy.", "These are the figures of the magnetic order that is given, and can change much with that order. The plasma energy and colour can be far off if the moments are false.", "The lowest plasmon is taken as the first energy at which ε₁ rises through zero with an ε₂ under 2, or under 5 if that zero is sharp. The strongest peak of energy loss can lie far higher. Over 8 eV ε₁ often grazes zero, so the plasmon can be many eV wide, and another zero could have counted. Its energy hasn't been tested against measurement."], "caution": "The crystal's structure or ground state is in some doubt; see the notes after the results.", "structure": {"cell": {"a": 3.522, "c": 18.05}, "sites": [["Sc", "1a", 0, 0, 0], ["Sc", "2g", 0, 0, 0.2059], ["Sc", "2g", 0, 0, 0.4099], ["Mg", "2h", 0.5, 0.5, 0.103], ["Mg", "2h", 0.5, 0.5, 0.3075], ["Al", "1d", 0.5, 0.5, 0.5]], "relaxed_in": "r²SCAN", "starting_structure": "a calculated one from the Alexandria database"}, "values": {"unscreened_plasma_energy_of_free_electrons_eV": 3.2, "least_unscreened_plasma_energy_over_polarisations_eV": 2.92, "polarisation_of_plasmon_and_onset": "across c", "lowest_plasmon_eV": 12.38, "interband_onset_eV": null, "reflectance_percent": {"450 nm": 58, "550 nm": 57, "633 nm": 57, "650 nm": 56}, "permittivity_at_633_nm": {"ε1": -3.5, "ε2": 19}, "interband_ε2": {"0.5 eV": 44, "0.75 eV": 26, "1 eV": 24, "1.25 eV": 27, "1.5 eV": 23, "2 eV": 19, "3 eV": 7.4, "5 eV": 8.3}, "plasmonic_quality_−ε1/ε2_at_633_nm": 0.18, "colour_CIELAB": {"L*": 80, "a*": 0, "b*": 0, "C*": 0}, "sunlight_absorbed_by_an_opaque_piece_percent": 41, "daylight_through_a_10_nm_film_percent": 27, "width_of_hyperbolic_range_eV": 0.0, "absorption_of_a_small_sphere_in_water_um2_per_um3": {"400 to 700 nm": 22, "700 to 1350 nm": 6.1}, "mean_interband_ε2_from_800_to_2500_nm": 27}, "ground_state": {"method": "r²SCAN", "program": "dft", "energy_above_hull_meV_per_atom": 12, "magnetic_order": "ferrimagnetic", "kind_of_order_is_decided_in_this_method": false}, "notes_on_the_results": {"notes": ["The free electrons' plasma energy is 3.20 eV (3.3 across c and 2.9 along c). The plasmon is given for light polarised across c, where the crystal conducts best. That polarisation's ε₁ first rises through zero at 0.95 eV, but with an ε₂ of 23 that is too damped to count as a plasmon. The lowest zero that is sharp, or has little loss, is the plasmon at 12.38 eV.", "Up to 8 eV, the mean ε₂ of the transitions between bands has a local peak of 11 at 5.5 eV. For light polarised across c, the ε₂ of the transitions between bands is already over 1 at 0.3 eV, the lowest energy that is looked at, so no onset is given. A clear window, in which it stays under 1 just above the plasmon, is looked for only where the plasmon lies under 5 eV.", "Between 0.5 and 5 eV, a small sphere of it in water absorbs with its most prominent peak at 3.64 eV, where its cross-section for each volume is 70 μm² per μm³ and ε is −2.0 + 4.7i for the polarisation that absorbs most. The sphere's plasmon needs ε₁ near −3.5 and a small ε₂.", "From 5.07 eV to 5.40 eV, ε₁ is negative for one polarisation and positive for another, and that is the widest of several such stretches. But to count as hyperbolic it has to be larger in size than ε₂ in both, and no such range is 0.05 eV wide. Within that stretch it comes nearest at 5.16 eV, where ε is 0.53 + 8.4i across c and −0.61 + 9.0i along c.", "The remaining notes are on the crystal's structure and ground state.", "The magnetic order is undecided, since the lowest states are too close to rank with confidence. DFT often gives a metal weak moments that the real one lacks, so this one's may not be real."]}, "run_times": {"this_property": ["r²SCAN single point with independent-particle optics (10 atoms, 392 k-points, 142 bands, k·p interpolation between the k-points, spin-polarised): 55 s on 16 vCPUs (AMD EPYC)."]}}